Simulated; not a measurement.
{"formula": "La14YIn", "space_group": "P4/mmm", "property": "electric field gradients and quadrupole couplings", "method": {"name": "r²SCAN", "program": "dft", "known_error": "In our tests on 74 crystals, 83 quadrupole couplings of various elements lay typically 10% from the measured ones, and within 25% four times in five, though small ones can be far off."}, "notes": ["Spin–orbit coupling is left out, which can move the gradients at and beside In. In our tests it moved some heavy elements' by next to nothing, and Bi's in Bi₂Se₃ by over half."], "caution": "Some of these results are doubtful; see the notes after them.", "values": {"sites": null}, "structure": {"cell": {"a": 7.368, "c": 10.473}, "sites": [["La", "1a", 0, 0, 0], ["La", "1c", 0.5, 0.5, 0], ["La", "2e", 0, 0.5, 0.5], ["La", "2f", 0, 0.5, 0], ["La", "8r", 0.2561, 0.2561, 0.2556], ["Y", "1b", 0, 0, 0.5], ["In", "1d", 0.5, 0.5, 0.5]], "relaxed_in": "r²SCAN", "starting_structure": "a calculated one from the Alexandria database"}, "ground_state": {"method": "r²SCAN", "program": "dft", "energy_above_hull_meV_per_atom": 26, "magnetic_order": "none"}, "notes_on_the_results": {"notes": ["The gradients are for atoms at rest. Vzz is the tensor's principal value of largest size, in 10²¹ V/m², and η its asymmetry. C_Q is the size of eQVzz/h, for ¹¹⁵In, which has spin 9/2 and Q = +772 mb (Stone, IAEA, INDC(NDS)-0833, 2021). A site's number counts its element's sites in the structure's order. None is given as a value, since a gradient at In didn't settle.", "The gradient at In didn't settle, since its Vzz of about +0.30 changes by 0.10 on a coarser mesh of k-points.", "Vzz at other sites: La1 +0.36, La2 +2.16, La3 +8.18 (with η = 1.00, so of unsure sign), La4 +1.60 (with η = 0.88, so of unsure sign), La5 −5.55 (with η = 0.97, so of unsure sign), Y −1.26.", "At another element's site that isn't called unsure, a coarser mesh of k-points may change the gradient by up to a quarter, or by 0.04 × 10²¹ V/m² where it is small."]}, "run_times": {"this_property": ["r²SCAN single point with electric field gradients (16 atoms, 360 k-points): 18 s on 16 vCPUs (AMD EPYC).", "r²SCAN single point with electric field gradients (16 atoms, 150 k-points): 34 s on 4 vCPUs (AMD EPYC).", "Together these used 7.1 vCPU-minutes."]}}